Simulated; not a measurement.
{"material": "amorphous La₅₉Al₃₁Hf₁₀ oxide", "family": "amorphous high-κ oxides", "design": {"base": "La", "second": "Hf", "second_percent": 10, "third": "Al", "third_percent": 31, "fourth": null, "fourth_percent": 0, "nitrogen": 0}, "nominal_atomic_percent": {"Al": 12.16, "Hf": 3.92, "La": 23.14, "O": 60.78}, "method": "The learned potential PET-MAD-S 1.6 cooled 6 melts of about 101 atoms (starting temperature 3700 to 4100 K) at 82 to 91 K/ps, with its pressure corrected to DFT's, to 45% of their starting temperature, and then to 300 K in a few ps. r²SCAN+rVV10 then relaxed each glass's atoms and volume at 0 K. Springs kept the hot anions from pairing. So fast a quench leaves more disorder than a real glass has, and the composition may really crystallise or unmix. VASP then calculated the cells in r²SCAN+rVV10 at one k-point, without spin. A learned potential proposes how the ions follow a strain or a field, and directions in which it slides are pinned. That can leave one cell's modulus a fifth too high. The moduli are Voigt's averages, an upper bound. Neighbours are counted within 1.32 times the cation's usual distance to its three nearest anions, and their means are over the cations. The mean bond length averages each kind of bond's median. The formation energy is from the elements' crystals and molecules, with no correction. The electrons' responses are plain r²SCAN's. The spectrum is of independent electrons on a finer mesh, with the empty bands raised by HSE06's shift. Tauc's line is fitted where α is 30,000 to 200,000 per cm, and no gap is given where it ends well below the cells' lowest transitions. The index is at 633 nm, from ε∞ in a finite field, with that spectrum's dispersion.", "check_against_measurements": {"summary": "Against measurements on dense films and bulk glasses of oxides and oxynitrides, this method's mean error, and its root-mean-square error in a change, were: density 1% low and 5% (45 cases); Young's modulus 18% low and 21% (29 cases); index 1% high and 3% (34 cases); dielectric constant κ 3% low and 37% (76 cases); Tauc gap 13% low and 23% (31 cases, and 1 with no value). Over amorphous materials of all sorts, they were 1% high and 2% for 50 bond lengths, and 1% high and 13% for 53 coordination numbers. No formation energy or thermal conductivity was compared.", "properties": {"density": {"bar": "met", "least_change_taken_as_resolved": "12%"}, "Young's modulus": {"bar": "missed, with an error in a change of 21% (23% among films), against a bar of 11% and 64% for predicting no change", "least_change_taken_as_resolved": "26%"}, "refractive index": {"bar": "missed, with an error in a change of 4.1% among films, against a bar of 3.5% and 19% for predicting no change", "least_change_taken_as_resolved": "7%"}, "dielectric constant κ": {"bar": "missed, with an error in a change of 37% (45% among films), against a bar of 15% and 90% for predicting no change", "least_change_taken_as_resolved": "57%"}, "Tauc gap": {"bar": "missed, with an error in a change of 23%, against a bar of 9% and 39% for predicting no change", "least_change_taken_as_resolved": "26%"}, "mean bond length": {"bar": "missed, with an error in a change of 2.7% among films, against a bar of 2% and 22% for predicting no change", "least_change_taken_as_resolved": "4%"}, "mean coordination number": {"bar": "missed, with an error in a change of 13% (15% among films), against a bar of 10% and 69% for predicting no change", "least_change_taken_as_resolved": "17%"}}}, "known_limit": "In the comparison with measurements, five of nine films with much La or Zr had a calculated κ of 1.6 to 1.8 times the measured one, though two of LaLuO₃ had a third too little. So a rise in κ that comes from adding either may not be real.", "density_g_per_cm3": {"mean": 5.738, "standard_error": 0.025, "cells": 6}, "youngs_modulus_gpa": {"mean": 90.286, "standard_error": 3.773, "cells": 6}, "refractive_index": {"mean": 1.953, "standard_error": 0.004, "cells": 4}, "static_dielectric_constant": {"mean": 18.935, "standard_error": 0.068, "cells": 4}, "tauc_gap_ev": {"mean": 5.436, "standard_error": 0.059, "cells": 4}, "mean_coordination": {"mean": 5.853, "standard_error": 0.038, "cells": 6}, "mean_bond_length_angstrom": {"mean": 2.292, "standard_error": 0.004, "cells": 6}, "formation_energy_ev_per_atom": {"mean": -3.591, "standard_error": 0.007, "cells": 6}, "neighbours": {"Al": {"O": {"number": 4.095, "median_distance_angstrom": 1.766}}, "Hf": {"O": {"number": 5.708, "median_distance_angstrom": 2.064}}, "La": {"O": {"number": 6.807, "median_distance_angstrom": 2.492}}, "O": {"Al": {"number": 0.821, "median_distance_angstrom": 1.766}, "Hf": {"number": 0.371, "median_distance_angstrom": 2.064}, "La": {"number": 2.583, "median_distance_angstrom": 2.492}}}, "spectrum": {"note": "Near and below the gap it includes the defect states that so fast a quench leaves.", "photon_energy_ev": [4.4, 4.9, 5.4, 5.9, 6.4, 6.9, 7.4, 7.9, 8.4], "epsilon_2": [0.0, 0.003, 0.04, 0.281, 0.981, 2.475, 3.728, 3.959, 4.065]}, "notes_on_the_results": {"remarks": ["HSE06's highest filled and lowest empty levels at Γ, which may be a defect's, lie 5.17, 5.20, 5.09, 4.86 eV apart in the cells. It puts the six levels on each side of the gap 1.14 eV further apart, on average, than r²SCAN does.", "Tauc's line is fitted to the cells' mean r²SCAN spectrum of independent electrons, raised by that much, where α is 30,000 to 200,000 cm⁻¹. α first reaches 10,000 cm⁻¹ at 5.60 eV and 100,000 cm⁻¹ at 6.30 eV.", "The cells' own indices are 1.954, 1.942, 1.953, 1.962, and those cells' mean density is 5.754 g/cm³."]}, "run_times": ["melt and quench on the learned potential PET-MAD-S 1.6, 6 runs (97 to 102 atoms): 4,684 to 8,498 s each on 4 vCPUs (AMD EPYC, Intel Xeon).", "r²SCAN+rVV10 relaxation in VASP, 6 runs (97 to 102 atoms): 377 to 612 s each on 16 vCPUs (AMD EPYC, Intel Xeon).", "r²SCAN response to a field in VASP, 4 runs (97 to 102 atoms): 1,738 to 3,495 s each on 16 vCPUs (AMD EPYC, Intel Xeon).", "r²SCAN+rVV10 force constants in VASP, 4 runs (97 to 102 atoms): 718 to 1,553 s each on 16 vCPUs (AMD EPYC, Intel Xeon).", "r²SCAN+rVV10 elastic constants in VASP, 6 runs (97 to 102 atoms): 1,511 to 2,624 s each on 16 vCPUs (AMD EPYC, Intel Xeon).", "HSE06 levels in VASP, 4 runs (97 to 102 atoms): 308 to 619 s each on 16 vCPUs (AMD EPYC, Intel Xeon).", "r²SCAN optical spectrum in VASP, 4 runs (97 to 102 atoms): 897 to 1,703 s each on 16 vCPUs (AMD EPYC, Intel Xeon).", "r²SCAN response to a field in VASP (again, by damped steps, as the Born charges had missed their sum rule) (102 atoms): 2,499 s on 16 vCPUs (Intel Xeon)."]}